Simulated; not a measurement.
{"material": "amorphous Ti₄₂Bi₃₃Nb₂₅ oxide", "nominal_atomic_percent": {"Bi": 11.15, "Nb": 8.45, "O": 66.22, "Ti": 14.19}, "how_its_cells_were_made": "The learned potential PET-MAD-S 1.6 cooled 6 melts of about 102 atoms (starting temperature 3500 to 4100 K) at 77 to 90 K/ps, with its pressure corrected to DFT's, to 45% of their starting temperature, and then to 300 K in a few ps. VASP, in r²SCAN+rVV10 without spin, then relaxed each glass's atoms and volume at 0 K. Springs kept the hot anions from pairing. So fast a quench leaves more disorder than a real glass has, and the composition may really crystallise or unmix.", "cell": "Number 3 of 6. One cell's values scatter about the glass's.", "atoms_in_the_cell": {"Bi": 11, "Nb": 9, "O": 67, "Ti": 14}, "structure": {"method": "A learned potential's quench, last relaxed in r²SCAN+rVV10 by our DFT code.", "cubic_cell_side_angstrom": 11.291, "positions_angstrom": {"Bi": [[2.7, 3.63, 5.68], [9.74, 9.02, 5.61], [1.45, 0.83, 7.42], [6.04, 2.26, 2.45], [2.79, 7.4, 11.1], [2.47, 9.08, 4.68], [10.95, 9.31, 9.59], [4.98, 6.67, 6.32], [3.9, 3.96, 9.35], [6.79, 9.79, 8.45], [9.45, 0.67, 0.08]], "Nb": [[10.96, 5.94, 5.14], [0.09, 9.43, 2.18], [0.49, 1.34, 3.13], [2.9, 3.64, 1.5], [6.46, 9.17, 0.62], [6.08, 9.53, 4.16], [5.34, 0.88, 6.64], [7.2, 4.65, 8.24], [4.08, 11.04, 10.32]], "O": [[9.64, 4.3, 4.98], [10.98, 10.25, 0.47], [6.38, 1.02, 8.12], [7.54, 6.06, 9.55], [2.39, 0.83, 9.36], [1.63, 10.92, 2.73], [1.53, 8.43, 1.73], [9.06, 5.01, 2.07], [4.14, 5.83, 10.37], [3.63, 1.57, 6.82], [4.74, 10.39, 0.87], [6.95, 1.77, 0.53], [6.25, 7.99, 5.14], [4.11, 10.11, 3.69], [1.87, 5.6, 5.29], [5.42, 5.47, 8.36], [2.98, 9.39, 9.93], [11.04, 10.85, 8.07], [11.26, 9.32, 4.19], [2.42, 7.41, 8.34], [9.19, 10.49, 9.77], [7.02, 8.41, 10.19], [10.3, 2.04, 7.27], [2.64, 0.16, 0.38], [0.32, 7.28, 6.4], [7.18, 4.09, 3.8], [6.44, 0.15, 3.23], [4.67, 1.55, 10.27], [8.33, 1.89, 2.91], [0.32, 6.1, 3.37], [6.04, 2.05, 5.35], [3.22, 7.27, 3.73], [5.99, 8.78, 2.47], [3.79, 8.55, 6.25], [7.49, 7.47, 1.11], [2.74, 4.03, 3.41], [10.29, 0.09, 2.83], [5.7, 10.53, 5.87], [9.95, 8.19, 2.17], [9.45, 7.01, 4.94], [2.54, 4.66, 7.76], [9.22, 4.75, 8.32], [7.91, 10.36, 1.3], [6.44, 3.39, 9.41], [2.3, 3.34, 10.86], [1.46, 2.13, 1.57], [11.21, 1.48, 10.36], [6.22, 10.78, 10.33], [7.81, 3.27, 6.87], [4.63, 3.68, 1.09], [8.14, 9.88, 4.21], [8.44, 1.53, 9.56], [4.72, 4.35, 5.51], [5.24, 7.97, 8.34], [6.96, 5.5, 6.43], [3.86, 1.5, 2.48], [9.87, 6.78, 11.07], [10.71, 2.88, 3.03], [2.07, 10.14, 7.12], [2.4, 5.5, 1.44], [11.29, 4.71, 6.73], [8.5, 11.0, 7.02], [1.12, 1.47, 4.79], [9.5, 7.99, 8.5], [4.53, 10.57, 8.36], [0.16, 6.1, 9.06], [4.9, 7.91, 11.28]], "Ti": [[9.74, 3.66, 6.84], [6.58, 1.63, 10.08], [9.42, 0.58, 8.17], [8.24, 11.26, 2.93], [1.58, 1.58, 10.89], [2.16, 5.9, 3.33], [3.43, 11.13, 2.15], [6.53, 3.89, 5.43], [9.06, 6.79, 1.42], [9.61, 6.42, 9.33], [5.74, 6.92, 9.78], [9.05, 3.68, 3.25], [1.28, 6.13, 7.67], [3.28, 9.1, 7.97]]}}, "density": {"method": "The volume that VASP's r²SCAN+rVV10 gave after the learned potential's quench.", "known_error": "It was 4% from the measured density (root mean square) in 45 oxide glasses and dense films.", "g_per_cm3": 5.63}, "thermal_conductivity": {"method": "Calculated by the harmonic theory of Allen and Feldman, in r²SCAN+rVV10 without spin, by our plane-wave PAW DFT code. That relaxed the cell's atoms again at its volume, to 0.003 eV/Å, and found its force constants by perturbation theory, at 500 eV and Γ. They were interpolated to 4×4×4 wavevectors, with the long-ranged forces of the Born charges. A mode's diffusivity sums its couplings to the others by the heat flux, and we gave that sum's delta function a Gaussian's standard deviation of 1.1 meV, which is four spacings of the lower half of the modes. The modes have Bose–Einstein statistics, and the structure is frozen at every temperature. Anharmonicity, the long free paths of sound waves, any electrons' heat and a film's interfaces are left out.", "known_error": "It usually reads low, and it failed its check on films. For about 55 bulk oxide glasses at room temperature, it gave a median 0.8 of the measured value, and 0.65 to 1.1 for eight in ten. About a quarter of those were measured as diffusivities, which we multiplied by our own heat capacities. For 19 oxide and nitride films the median was 0.8 too, but that range was 0.5 to 1.6, and it predicted the changes between one laboratory's films no better than assuming none. In–Zn and In–Ga–Zn oxides read 0.45 to 0.75, and no oxide of Hf or Zr could be checked. Other temperatures are nearly unchecked, and the cold values can be much lower still, as Si₃N₄'s was at 100 K.", "cautions": ["Some of these results are doubtful; see the notes after them."], "at_300_k_w_per_m_k": 0.717, "along_x_y_and_z_at_300_k_w_per_m_k": [0.701, 0.745, 0.705], "by_temperature_w_per_m_k": {"100 K": 0.349, "150 K": 0.486, "200 K": 0.588, "250 K": 0.663, "300 K": 0.717, "400 K": 0.786, "500 K": 0.826, "600 K": 0.85}, "notes_on_the_results": {"cautions": ["In this cell, some interpolated modes away from Γ are imaginary, and are left out."]}}, "dielectric_response": {"method": "Perturbation theory in r²SCAN+rVV10 by our DFT code, on a shifted 2×2×2 mesh, with the ions' part from the harmonic modes at Γ. One soft mode can dominate that part in a cell.", "known_error": "These weren't themselves checked against measurements. In 356 oxide cells both constants were a median 2% above those of a method in VASP, whose static constant erred by about 25% against measured oxides. That one was 1.6 to 1.8 times too high for five of nine films with much La or Zr, and only 0.4 to 0.6 of the four highest measured constants, those of Nb₂O₅, SrTa₂O₆, LaLuO₃ and a bismuth borate.", "electronic_dielectric_constant": 5.03, "static_dielectric_constant": 35.7, "mean_born_charges_e": {"Bi": 4.49, "Nb": 6.05, "O": -2.59, "Ti": 4.98}}, "run_times": ["r²SCAN+rVV10 relaxation, perturbation theory with a field and Allen–Feldman sums in our DFT code (101 atoms): 722 s on 16 vCPUs (AMD EPYC)."]}